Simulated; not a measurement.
{"formula": "C15H9F5N2O2SSe", "space_group": "P-1", "property": "electric field gradients and quadrupole couplings", "method": {"name": "r²SCAN+rVV10", "program": "dft", "known_error": "In our tests on 74 crystals, 83 quadrupole couplings of various elements lay typically 10% from the measured ones, and within 25% four times in five, though small ones can be far off."}, "notes": ["The gradients are for atoms at rest. Vzz is the tensor's principal value of largest size. A coupling is the size of eQVzz/h, for the isotope's tabulated quadrupole moment Q (Stone, IAEA, INDC(NDS)-0833, 2021). A site's number counts its element's sites in the structure's order.", "Our tests had no ²H, and no ¹⁴N in a molecule. Where water or a CH₃, NH₃ or NH₄ group turns, a measured coupling is an average, and can be far smaller."], "caution": "The crystal's structure or ground state is in some doubt; see the notes after the results.", "values": {"sites": {"C1": {"Vzz_1e21_V_per_m2": 3.6, "asymmetry": 0.16}, "C2": {"Vzz_1e21_V_per_m2": 3.03, "asymmetry": 0.23}, "C3": {"Vzz_1e21_V_per_m2": 2.62, "asymmetry": 0.37}, "C4": {"Vzz_1e21_V_per_m2": 3.2, "asymmetry": 0.07}, "C5": {"Vzz_1e21_V_per_m2": 2.93, "asymmetry": 0.24}, "C6": {"Vzz_1e21_V_per_m2": -3.08, "asymmetry": 0.73}, "C7": {"Vzz_1e21_V_per_m2": -2.59, "asymmetry": 0.63}, "C8": {"Vzz_1e21_V_per_m2": -1.57, "asymmetry": 0.56}, "C9": {"Vzz_1e21_V_per_m2": 3.12, "asymmetry": 0.27}, "C10": {"Vzz_1e21_V_per_m2": 2.6, "asymmetry": 0.11}, "C11": {"Vzz_1e21_V_per_m2": 3.06, "asymmetry": 0.27}, "C12": {"Vzz_1e21_V_per_m2": -2.45, "asymmetry": 0.1}, "C13": {"Vzz_1e21_V_per_m2": 2.72, "asymmetry": 0.47}, "C14": {"Vzz_1e21_V_per_m2": 2.94, "asymmetry": 0.16}, "C15": {"Vzz_1e21_V_per_m2": -2.23, "asymmetry": 0.04}, "H1": {"Vzz_1e21_V_per_m2": 2.86, "asymmetry": 0.05, "isotope": "2H", "quadrupole_coupling_size_MHz": 0.198, "highest_NQR_line_MHz": 0.151}, "H2": {"Vzz_1e21_V_per_m2": 2.86, "asymmetry": 0.04, "isotope": "2H", "quadrupole_coupling_size_MHz": 0.197, "highest_NQR_line_MHz": 0.15}, "H3": {"Vzz_1e21_V_per_m2": 2.87, "asymmetry": 0.07, "isotope": "2H", "quadrupole_coupling_size_MHz": 0.199, "highest_NQR_line_MHz": 0.152}, "H4": {"Vzz_1e21_V_per_m2": 2.89, "asymmetry": 0.05, "isotope": "2H", "quadrupole_coupling_size_MHz": 0.2, "highest_NQR_line_MHz": 0.152}, "H5": {"Vzz_1e21_V_per_m2": 2.82, "asymmetry": 0.08, "isotope": "2H", "quadrupole_coupling_size_MHz": 0.195, "highest_NQR_line_MHz": 0.15}, "H6": {"Vzz_1e21_V_per_m2": 2.84, "asymmetry": 0.08, "isotope": "2H", "quadrupole_coupling_size_MHz": 0.196, "highest_NQR_line_MHz": 0.151}, "H7": {"Vzz_1e21_V_per_m2": 2.86, "asymmetry": 0.07, "isotope": "2H", "quadrupole_coupling_size_MHz": 0.198, "highest_NQR_line_MHz": 0.152}, "H8": {"Vzz_1e21_V_per_m2": 2.94, "asymmetry": 0.03, "isotope": "2H", "quadrupole_coupling_size_MHz": 0.203, "highest_NQR_line_MHz": 0.154}, "H9": {"Vzz_1e21_V_per_m2": 2.84, "asymmetry": 0.05, "isotope": "2H", "quadrupole_coupling_size_MHz": 0.196, "highest_NQR_line_MHz": 0.15}, "O1": {"Vzz_1e21_V_per_m2": -22.0, "asymmetry": 0.7, "isotope": "17O", "quadrupole_coupling_size_MHz": 13.6, "highest_NQR_line_MHz": 3.78}, "O2": {"Vzz_1e21_V_per_m2": -22.3, "asymmetry": 0.65, "isotope": "17O", "quadrupole_coupling_size_MHz": 13.8, "highest_NQR_line_MHz": 3.87}, "N1": {"Vzz_1e21_V_per_m2": -2.54, "asymmetry": 0.05, "Vzz_axis": "at 61° to its shortest bond (to O)", "isotope": "14N", "quadrupole_coupling_size_MHz": 1.26, "highest_NQR_line_MHz": 0.959}, "N2": {"Vzz_1e21_V_per_m2": -8.29, "asymmetry": 0.08, "Vzz_axis": "at 56° to its shortest bond (to C)", "isotope": "14N", "quadrupole_coupling_size_MHz": 4.1, "highest_NQR_line_MHz": 3.16}, "Se": {"Vzz_1e21_V_per_m2": 31.0, "asymmetry": 0.74}, "S": {"Vzz_1e21_V_per_m2": -10.7, "asymmetry": 0.02, "isotope": "33S", "quadrupole_coupling_size_MHz": 18.0, "highest_NQR_line_MHz": 9.0}, "F1": {"Vzz_1e21_V_per_m2": 26.4, "asymmetry": 0.03}, "F2": {"Vzz_1e21_V_per_m2": 28.8, "asymmetry": 0.02}, "F3": {"Vzz_1e21_V_per_m2": 26.4, "asymmetry": 0.03}, "F4": {"Vzz_1e21_V_per_m2": 26.1, "asymmetry": 0.03}, "F5": {"Vzz_1e21_V_per_m2": 26.5, "asymmetry": 0.02}}}, "structure": {"cell": {"a": 7.765, "b": 10.314, "c": 11.209, "alpha": 109.59, "beta": 108.15, "gamma": 100.92}, "sites": [["C", "2i", 0.0015, 0.3828, 0.3086], ["C", "2i", 0.0252, 0.8049, 0.6091], ["C", "2i", 0.0742, 0.3335, 0.41], ["C", "2i", 0.1652, 0.704, 0.8095], ["C", "2i", 0.1671, 0.9746, 0.1264], ["C", "2i", 0.1925, 0.8884, 0.7273], ["C", "2i", 0.1908, 0.9243, 0.2288], ["C", "2i", 0.2492, 0.4289, 0.5346], ["C", "2i", 0.2643, 0.8413, 0.8293], ["C", "2i", 0.274, 0.1158, 0.1616], ["C", "2i", 0.3215, 0.0114, 0.3645], ["C", "2i", 0.3369, 0.393, 0.6403], ["C", "2i", 0.4052, 0.2065, 0.2977], ["C", "2i", 0.4297, 0.1518, 0.3983], ["C", "2i", 0.4834, 0.6445, 0.6637], ["H", "2i", 0.0239, 0.1517, 0.4658], ["H", "2i", 0.0776, 0.4907, 0.3247], ["H", "2i", 0.07, 0.9047, 0.0201], ["H", "2i", 0.2208, 0.6642, 0.8863], ["H", "2i", 0.2589, 0.1543, 0.081], ["H", "2i", 0.2973, 0.2914, 0.6489], ["H", "2i", 0.3365, 0.9722, 0.444], ["H", "2i", 0.3959, 0.9084, 0.9194], ["H", "2i", 0.4682, 0.7782, 0.4964], ["O", "2i", 0.2523, 0.0614, 0.6443], ["O", "2i", 0.4412, 0.1077, 0.8526], ["N", "2i", 0.3027, 0.0291, 0.7429], ["N", "2i", 0.3327, 0.566, 0.5492], ["Se", "2i", 0.4506, 0.4544, 0.2223], ["S", "2i", 0.0475, 0.7424, 0.1849], ["F", "2i", 0.0308, 0.791, 0.3313], ["F", "2i", 0.0824, 0.4181, 0.8539], ["F", "2i", 0.0518, 0.6787, 0.0351], ["F", "2i", 0.149, 0.2273, 0.8808], ["F", "2i", 0.2324, 0.6993, 0.2473]], "relaxed_in": "r²SCAN+rVV10", "starting_structure": "a measured one from the Crystallography Open Database"}, "ground_state": {"method": "r²SCAN+rVV10", "program": "dft", "energy_above_hull_meV_per_atom": 424, "magnetic_order": "none"}, "notes_on_the_results": {"notes": ["By Löwdin's projections, N1's p orbital along the axis of Vzz holds 1.13 electrons, and the two across it 1.06 each on average; N2's p orbital along the axis of Vzz holds 1.57 electrons, and the two across it 1.16 each on average. These counts move charge from anions to cations, so they compare only between sites with like neighbours, and to about 0.03 electron. In our tests such counts followed large changes of a gradient, but not always those of about 10%.", "The remaining notes are on the crystal's structure and ground state.", "Its volume ends 6% smaller than in the measured structure from which it began. The calculation leaves out thermal and zero-point expansion.", "In our tests on crystals of molecules, so narrow a gap in r²SCAN+rVV10 was typically 25 to 40% narrower than HSE06's, which may itself be too narrow."]}, "run_times": {"this_property": ["r²SCAN+rVV10 single point with electric field gradients (70 atoms, 60 k-points): 78 s on 16 vCPUs (Intel Xeon).", "r²SCAN+rVV10 single point (70 atoms, 60 k-points): 1.9 min on 16 vCPUs (Intel Xeon).", "Together these used 51 vCPU-minutes."]}}